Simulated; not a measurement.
{"formula": "Th3Sb4", "space_group": "I-43d", "property": "Seebeck coefficient against doping and temperature", "of": {"carriers": "holes"}, "method": {"name": "Boltzmann equation at a constant relaxation time, on HSE06's bands with spin–orbit coupling, as our own script fitted them to its levels and r²SCAN's", "program": "The DFT code and BoltzTraP2 26.3.1", "known_error": "In our tests on five undoped semimetals at 300 K, it had the wrong sign in two, and missed the measured coefficients by 8 to 79 μV/K, while it gave another, Fe₂VAl, a false gap of about 1 eV. In later tests with the DFT code on ScAs and WSi₂, whose bands overlap by over 1 eV, it had the right signs, and missed their small coefficients by up to 7 μV/K. In our tests on 16 doped crystals with gaps under 1 eV in r²SCAN, it missed 66 measured coefficients by 20 μV/K in the median, and nine in ten by under 70."}, "notes": ["BoltzTraP2 interpolated the bands from 86 k-points that symmetry leaves distinct, and misses further points near the edges by about 2 meV.", "Each mass is that of one parabolic band with as many holes and the same conductivity or Seebeck coefficient. Those are of the holes alone, and count the undoped crystal's own among them.", "While one sign of carrier conducts, the coefficient depends on how the relaxation time changes with energy, and not on its length. The second set of values has scattering in proportion to the density of states, which in doped crystals missed measurements by more, nearly always falling short, and sometimes had the wrong sign.", "The highest power factor is sought among the dopings of 10¹⁷ to 10²¹ per cm³ that give the coefficient the carriers' own sign, and leave the Fermi level within 0.5 eV of the gap.", "Doping only moves the Fermi level in the static crystal's bands, which is crude at 10²¹ per cm³. Phonon drag and polarons are left out, and whether the crystal can be so doped or so heated isn't calculated.", "The remaining notes are on the crystal's structure and ground state.", "The ground state's two gaps alone don't show whether spin–orbit coupling has inverted the bands.", "With spin–orbit coupling a gap in r²SCAN+rVV10 is usually too narrow, unless the bands are inverted, so it needn't be nearer the real one than the gap without."], "caution": "Some of these results are doubtful; see the notes after them.", "values": {"net_doping_per_cm3": [1e+18, 1e+19, 1e+20, 1e+21], "seebeck_coefficient_microvolt_per_K": {"300 K": [61, 216, 133, 42], "600 K": [23, 63, 186, 74], "900 K": [15, 29, 132, 104]}, "seebeck_coefficient_with_scattering_by_density_of_states_microvolt_per_K": {"300 K": [-102, 49, 68, 23], "600 K": [-96, -87, 37, 28], "900 K": [-78, -76, -43, 35]}, "conductivity_over_relaxation_time_1e18_per_ohm_m_s": {"300 K": [0.65, 1.0, 7.2, 45], "600 K": [3.1, 3.1, 6.5, 40], "900 K": [6.5, 6.5, 7.9, 36]}, "undoped_seebeck_coefficient_microvolt_per_K": {"300 K": 28, "600 K": 19, "900 K": 14}, "undoped_seebeck_coefficient_with_scattering_by_density_of_states_microvolt_per_K": {"300 K": -118, "600 K": -97, "900 K": -78}, "undoped_conductivity_over_relaxation_time_1e18_per_ohm_m_s": {"300 K": 0.64, "600 K": 3.1, "900 K": 6.5}, "undoped_carriers_of_each_sign_per_cm3": {"300 K": 3.7e+18, "600 K": 2.1e+19, "900 K": 5.5e+19}, "fermi_level_below_the_valence_band_top_eV": {"300 K": [-0.05, -0.02, 0.06, 0.23], "600 K": [-0.07, -0.06, 0.02, 0.22], "900 K": [-0.1, -0.09, -0.03, 0.19]}, "conductivity_mass_in_electron_masses": {"300 K": [0.35, 0.35, 0.39, 0.63], "600 K": [0.45, 0.46, 0.48, 0.7], "900 K": [0.58, 0.58, 0.59, 0.79]}, "seebeck_mass_in_electron_masses": {"300 K": [1.0, 1.0, 1.1, 1.4], "600 K": [1.2, 1.2, 1.3, 1.3], "900 K": [1.3, 1.3, 1.3, 1.3]}, "highest_power_factor_over_relaxation_time_1e10_W_per_m_K2_s": {"300 K": 13, "600 K": 32, "900 K": 43}, "doping_at_that_power_factor_per_cm3": {"300 K": 1e+20, "600 K": 4e+20, "900 K": 6e+20}, "seebeck_coefficient_at_that_power_factor_microvolt_per_K": {"300 K": 119, "600 K": 134, "900 K": 136}, "gap_of_these_bands_eV": 0.07}, "structure": {"cell": {"a": 9.423}, "sites": [["Th", "12a", 0.375, 0, 0.25], ["Sb", "16c", 0.0794, 0.0794, 0.0794]], "relaxed_in": "r²SCAN+rVV10", "starting_structure": "a measured one from the Crystallography Open Database"}, "ground_state": {"method": "r²SCAN+rVV10", "program": "dft", "energy_above_hull_meV_per_atom": 0, "magnetic_order": "none"}, "notes_on_the_results": {"notes": ["The bands are r²SCAN's, corrected by a fit to HSE06's own levels at 33 k-points. Near the edges the fit misses a point that is left out of it by about 5 meV, on average.", "The bands have a gap of 0.07 eV, against a gap of 0.11 eV in r²SCAN with spin–orbit coupling. A narrow gap or an overlap can change much with the method, and these results with it. HSE06 was made self-consistent on a thin k-mesh, which can widen a narrow gap by about 0.05 eV. HSE06 places f bands only roughly, so these results would be unreliable if the narrow f bands of Th lay near a band edge, which this calculation doesn't tell.", "Within 0.3 eV of their top, the valence bands have maxima at a point near k = (0.43, 0, 0) (6 valleys). Here k is in the reciprocal axes of the conventional cell. Valleys with a barrier of under 15 meV between them count as one.", "The undoped crystal's own electrons and holes change the coefficient by 10 μV/K or more up to 10¹⁹ per cm³ at 300 K, up to 10²⁰ at 600 K and up to 10²⁰ at 900 K, and the second set's often at heavier doping and lower temperature too. Those values hang on the gap, and on giving electrons and holes the same relaxation time.", "The undoped values hang on the gap, and the coefficient above all on the assumption that electrons and holes have the same relaxation time. At 300, 600 and 900 K the two sets disagree even in its sign, so the bands alone don't settle it.", "The remaining notes are on the crystal's structure and ground state.", "In r²SCAN+rVV10, a gap as narrow as this crystal's is often half the real one, or less."]}, "run_times": {"this_property": ["r²SCAN single point, 2 runs (14 atoms): 10 s (3×3×3 k-mesh) and 19 s (5×5×5 k-mesh) on 4 vCPUs (AMD EPYC).", "r²SCAN single point with band energies, 4 runs (14 atoms, 4×4×4 k-mesh): from 29 s (bands at 14 k-points) to 41 s (bands at 33 k-points) on 4 vCPUs (AMD EPYC), summing to 2.4 min.", "r²SCAN+SOC single point with band energies, 5 runs (14 atoms, 4×4×4 k-mesh): from 37 s (bands at 11 k-points) to 3.8 min (bands at 56 k-points) on 16 vCPUs (Intel Xeon), summing to 6.6 min.", "Gaussian-process model of a hybrid's correction to the bands, 3 runs: 1 to 3 s each on 4 vCPUs (Intel Xeon), summing to 6 s.", "HSE06+SOC single point with band energies, 3 runs (14 atoms, 2×2×2 k-mesh, light settings): from 6.3 min to 7.6 min (both of those: bands at 9 k-points) on 32 vCPUs (Intel Xeon), summing to 20 min.", "BoltzTraP2, band interpolation and Boltzmann transport (14 atoms, 22 bands, 86 irreducible k-points): 6 s on 4 vCPUs (Intel Xeon).", "BoltzTraP2, band interpolation and search for valleys (14 atoms, 22 bands, 86 irreducible k-points): 2 s on 4 vCPUs (Intel Xeon).", "Together these used 13 vCPU-hours."]}}